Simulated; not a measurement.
{"formula": "Au2Zn3Al", "space_group": "Cmcm", "property": "orbital make-up of the electronic states", "method": {"name": "r²SCAN, with Löwdin's projections of the states", "program": "our DFT code", "known_error": "In our tests on 61 crystals, our DFT code and VASP agreed within 0.05 eV on a centre and 1 point on a share nine times in ten, but another choice of orbitals often changes a share by 10 to 60% of itself, and typically moves a centre by 0.1 eV, or by 0.3 for an early metal's d and 0.7 for a metal's p."}, "notes": ["Our DFT code projects the states on free atoms' orbitals, made orthogonal by Löwdin's method, and our own script averages over energy, so counts and shares are approximate.", "A shell's centre is the mean energy of the middle 80% of its filled states, over all its element's atoms, and its marks are the means around their 10% and 90% points. Its count includes its share of the bonds, so a formally empty shell has one too.", "In our tests against measurement (in arXiv:1505.05245 and arXiv:2007.11150), r²SCAN put the d states of Zn and Cd 1.6 to 3.2 eV too high.", "Energies are from the Fermi level, and states are counted down to −12 eV, or −17 for Zn 3d and Al 3p. A shell may have gaps between its marks, so its centre is a mean and needn't be a level. Weight in a distant band can pull a mark far out, and the centre too.", "Densities of states are of both spins, and are converged to about 5%, except beside narrow peaks and in dips. Those at the Fermi level are averaged over about 0.1 eV, so beside a steep edge they take in its tail.", "These states are calculated without spin–orbit coupling, which would split Au 5d."], "caution": "Some of these results are doubtful; see the notes after them.", "structure": {"cell": {"a": 12.991, "b": 7.455, "c": 4.411}, "sites": [["Au", "8g", 0.113, 0.1347, 0.25], ["Zn", "4c", 0, 0.4298, 0.25], ["Zn", "8g", 0.2209, 0.8256, 0.25], ["Al", "4c", 0, 0.7889, 0.25]], "relaxed_in": "r²SCAN", "starting_structure": "a calculated one from the Alexandria database"}, "values": {"filled_shells": {"Au 5d": {"electrons_per_atom": 9.7, "centre_eV": -5.51, "lower_mark_eV": -7.5, "upper_mark_eV": -4.0}, "Zn 3d": {"electrons_per_atom": 10.0, "centre_eV": -7.69, "lower_mark_eV": -8.2, "upper_mark_eV": -6.8}, "Al 3p": {"electrons_per_atom": 3.0, "centre_eV": -3.9, "lower_mark_eV": -8.2, "upper_mark_eV": -0.8}}, "states_at_the_fermi_level_per_eV_per_atom": 0.22, "mean_states_per_eV_per_atom_in_ranges_from_the_fermi_level": {"−1.5 to 0 eV": 0.29, "−0.3 to 0 eV": 0.24, "0 to 0.3 eV": 0.2, "0 to 1.5 eV": 0.22}, "shares_at_the_fermi_level_percent": {"Al 3p": 23, "Au 5d": 8, "Zn 3d": 1, "the rest": 67}, "states_at_the_fermi_level_per_eV_per_atom_of_its_element": {"Au 5d": 0.053, "Zn 3d": 0.004, "Al 3p": 0.3}}, "ground_state": {"method": "r²SCAN", "program": "our DFT code", "energy_above_hull_meV_per_atom": 108, "magnetic_order": "none"}, "notes_on_the_results": {"notes": ["Within 1.5 eV of the Fermi level the density of states, per eV and atom and averaged over about 0.1 eV, is highest (0.39) at −1.10 eV. Within 1.5 eV of the Fermi level it is lowest (0.20) at +0.20 eV.", "The rest of the states lies in shells that aren't named, such as most elements' outer s, or in no orbital, as between the atoms. At the Fermi level it is so large that the named shells are a poor description. Most metals' empty p shells aren't projected on, so their neighbours' counts and shares take in part of that weight."]}, "run_times": {"this_property": ["Our DFT code, r²SCAN single point with density of states (12 atoms, 288 k-points, 1,500-point k-mesh for the density of states): 28 s on 16 vCPUs (AMD EPYC)."]}}